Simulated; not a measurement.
{"formula": "CuBe2GaS4", "space_group": "I-42m", "property": "surface energy and band edges", "of": {"face": "(1 0 2)", "termination": "2 S, with CuBe2GaS2 at 0.11 Å beneath it as cut"}, "method": {"name": "r²SCAN on a slab, with HSE06 for the band edges that are marked so", "program": "dft", "known_error": "In our tests on ten faces, ionisation energies were on average 0.4 eV off in HSE06 and 0.8 in r²SCAN, and up to 1.1 and 1.7 too low (MgO), and seven faces' affinities 0.3 and 0.4 eV off on average, and up to 0.9 and 1.2; the surface energy is untested."}, "notes": ["The band edges are the crystal's own, and leave out the face's states in the gap.", "The cut breaks 5.5 Be–S (2.14 Å), 2.7 Cu–S (2.27 Å) and 2.7 Ga–S (2.27 Å) bonds per nm², for the two new faces together.", "The slab is bare and stoichiometric. A learned potential (PET-OMat) chose its cut and starting positions, from which r²SCAN relaxed it, with its middle held. A reconstruction may have been missed.", "The remaining notes are on the crystal's structure and ground state.", "r²SCAN puts Cu's and Ag's filled d levels too high, so such a compound's gap is typically 0.6 to 1.1 eV too narrow, and can close."], "structure": {"cell": {"a": 5.076, "c": 10.202}, "sites": [["Cu", "2a", 0, 0, 0], ["Be", "4d", 0, 0.5, 0.25], ["Ga", "2b", 0, 0, 0.5], ["S", "8i", 0.2495, 0.2495, 0.1363]], "relaxed_in": "r²SCAN", "starting_structure": "a calculated one, made by putting other elements into a structure from the Materials Project or the Crystallography Open Database and relaxing it with the learned potential PET-OMat", "slab": {"atoms": 72, "thickness_A": 16.2, "surface_cell": {"a": 5.08, "b": 14.39, "gamma": 90.0}}}, "values": {"surface_energy_J_per_m2": 0.62, "ionisation_energy_eV": 5.66, "electron_affinity_eV": 3.18, "ionisation_energy_hse06_eV": 6.27, "electron_affinity_hse06_eV": 2.86, "gap_at_face_eV": 1.67, "filled_surface_states_above_valence_top_eV": 0.35, "empty_surface_states_below_conduction_bottom_eV": 0.46, "tensile_surface_stress_averaged_over_directions_N_per_m": 0.5, "outer_atoms_move_out_from_slab_middle_A": {"S": {"least": 0.05, "greatest": 0.28}}}, "ground_state": {"method": "r²SCAN", "program": "dft", "energy_above_hull_meV_per_atom": 27, "magnetic_order": "none"}, "run_times": {"this_property": ["The learned potential PET-OMat, first guess at the structure, which DFT may not use (8 atoms): 14 s on 4 vCPUs (AMD EPYC).", "The learned potential PET-OMat, screening and relaxations of candidate slabs, 3 runs (at most 128 atoms): from 63 s (1 face) to 5.8 min (13 faces) on 16 vCPUs (AMD EPYC), summing to 8.1 min.", "r²SCAN single point, 7 runs (cell with vacuum): from 20 s (48 atoms, 6 k-points) to 51 s (72 atoms, 8 k-points) on 16 vCPUs (AMD EPYC), summing to 3.6 min.", "r²SCAN single point, 6 runs: from 11 s (8 atoms, 112 k-points) to 38 s (24 atoms, 16 k-points, cell with vacuum) on 4 vCPUs (AMD EPYC), summing to 2.2 min.", "r²SCAN relaxation in a fixed cell, 6 runs (cell with vacuum): from 17 s (24 atoms, 9 k-points, 6 steps) to 83 s (72 atoms, 8 k-points, 5 steps) on 16 vCPUs (AMD EPYC), summing to 4.3 min.", "r²SCAN single point with band energies, 3 runs (cell with vacuum): from 39 s (40 atoms, 16 k-points, bands at 13 k-points) to 2.3 min (80 atoms, 8 k-points, bands at 18 k-points) on 16 vCPUs (AMD EPYC), summing to 4.7 min.", "r²SCAN single point with band energies (8 atoms, 75 k-points, bands at 1 k-point): 6 s on 4 vCPUs (AMD EPYC).", "HSE06 single point with band energies (8 atoms, 75 k-points, bands at 3 k-points): 13 s on 16 vCPUs (Intel Xeon).", "HSE06 single point, 3 runs (cell with vacuum): from 1.9 min (24 atoms, 4 k-points) to 36 min (48 atoms, 6 k-points) on 16 vCPUs (AMD EPYC), summing to 47 min.", "Together these used 18 vCPU-hours.", "These runs were for 3 cuts of its faces together."]}}